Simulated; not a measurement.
{"formula": "Sc4MnRu5", "space_group": "P4/mmm", "property": "Mössbauer parameters", "of": {"nucleus": "99Ru"}, "method": {"name": "r²SCAN", "program": "dft", "known_error": "In our tests its isomer shifts missed 11 measured ones by 0.06 mm/s on average, of a range of 1.9."}, "notes": ["The parameters are for atoms at rest. Velocities are for the γ ray of 89.4 keV. The coupling is eQVzz, for the excited level's tabulated quadrupole moment Q of +231 mb (Stone, IAEA, INDC(NDS)-0833, 2021). A site's number counts its element's sites in the structure's order.", "The hyperfine field rests on the calculated magnetic order, leaves out its orbital and dipolar parts, which can be as large, and isn't given as a value. In our tests on two oxides, with parallel spins, it was 0.9 and 2.9 times the measured one.", "The isomer shift is against Ru metal, from the density at the nucleus by a straight line that is fitted to the measured shifts of 11 sites. Four of those are complex ions, which we calculated in salts of our own choice. We haven't compared this nucleus's calculated couplings with measured ones.", "The gradients are those of the magnetic state, whose order, uneven filling of the orbitals or slight distortion can give a site a gradient or an asymmetry that the structure's symmetry forbids.", "The remaining notes are on the crystal's structure and ground state.", "r²SCAN can give a metal moments that are too large, or that the real one lacks, and can choose the wrong order."], "values": {"sites": {"Ru1": {"isomer_shift_mm_per_s": -0.1, "quadrupole_coupling_mm_per_s": 0.04, "Vzz_1e21_V_per_m2": 0.48, "asymmetry": 0.31, "Vzz_axis": "along c", "contact_hyperfine_field_T": null}, "Ru2": {"isomer_shift_mm_per_s": -0.15, "quadrupole_coupling_mm_per_s": -0.17, "Vzz_1e21_V_per_m2": -2.21, "asymmetry": 0.19, "Vzz_axis": "along c (towards a neighbouring Ru)", "contact_hyperfine_field_T": null}, "Ru3": {"isomer_shift_mm_per_s": -0.1, "quadrupole_coupling_mm_per_s": 0.1, "Vzz_1e21_V_per_m2": 1.29, "asymmetry": 0.04, "Vzz_axis": "along c", "contact_hyperfine_field_T": null}}, "mean_isomer_shift_mm_per_s": -0.12}, "structure": {"cell": {"a": 3.156, "c": 15.758}, "sites": [["Sc", "2g", 0, 0, 0.1951], ["Sc", "2g", 0, 0, 0.3982], ["Mn", "1a", 0, 0, 0], ["Ru", "1d", 0.5, 0.5, 0.5], ["Ru", "2h", 0.5, 0.5, 0.0881], ["Ru", "2h", 0.5, 0.5, 0.2948]], "relaxed_in": "r²SCAN", "starting_structure": "a calculated one from the Alexandria database"}, "ground_state": {"method": "r²SCAN", "program": "dft", "energy_above_hull_meV_per_atom": 22, "magnetic_order": "antiferromagnetic"}, "notes_on_the_results": {"notes": ["At Ru1, a coarser mesh of k-points changes the quadrupole coupling by 0.01 mm/s.", "At Ru1 the calculation gives a contact hyperfine field of zero.", "At Ru2, a coarser mesh of k-points changes the quadrupole coupling by 0.03 mm/s.", "At Ru2 the calculation gives a contact hyperfine field of zero.", "At Ru3, a coarser mesh of k-points changes the quadrupole coupling by 0.01 mm/s.", "At Ru3 the calculation gives a contact hyperfine field of zero.", "By Löwdin's projections, Ru1's d orbitals hold 7.62 electrons, and dxy + dx²−y² − (dxz + dyz)/2 − dz² is +0.01, with z along the axis of Vzz; Ru2's d orbitals hold 7.52 electrons, and dxy + dx²−y² − (dxz + dyz)/2 − dz² is −0.08, with z along the axis of Vzz; Ru3's d orbitals hold 7.62 electrons, and dxy + dx²−y² − (dxz + dyz)/2 − dz² is +0.01, with z along the axis of Vzz. These counts move charge from anions to cations, so they compare only between sites with like neighbours, and to about 0.03 electron. A positive imbalance makes Vzz more positive, but uneven p orbitals, which aren't counted, often outweigh it."]}, "run_times": {"this_property": ["r²SCAN single point with electric field gradients, 2 runs (20 atoms, spin-polarised): 43 s (312 k-points) and 61 s (588 k-points) on 16 vCPUs (AMD EPYC).", "r²SCAN single point (20 atoms, 312 k-points, spin-polarised): 59 s on 16 vCPUs (AMD EPYC).", "Together these used 43 vCPU-minutes."]}}